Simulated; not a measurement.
{"material": "amorphous SiO₂/largely crystalline HfO₂ with an oxide layer of 75% Ba and 25% Yb", "family": "dipole layers between amorphous silica and largely crystalline hafnia", "design": {"dopant": "Yb", "codopant": "Ba", "share": 75}, "added_cations_1e14_per_cm2": {"Ba": 5.44, "Yb": 1.81}, "method": "Learned potentials made this structure. NEP89 quenched the two films, and PET-MAD relaxed them, and then, with every mass set to 25 u, melted the middle of the stack at 5000 K, held it at 3200 K for 4.5 ps, cooled it to 1400 K in 9 ps and then to 100 K, and relaxed it. r²SCAN in VASP at 420 eV (PAW, Γ point, dipole correction) then relaxed it for up to 12 steps, towards 0.12 eV/Å. Atoms tagged 0 stayed where the potentials put them, and those tagged 2 moved as one body. A threshold shift is the vacuum step of a blank, which is the same stack with a layer of HfO₂, less this stack's. The learned potential is poor for open 4f shells, so it melted Lu in place of Yb, and only the DFT relaxation tells the two apart. There Yb is trivalent, with its 4f electrons held in the core, so their levels are left out of the gap. Our DFT code has no PAW file of Eu, Gd or Yb with 4f in the core, so VASP calculated these cells. The undoped ones are our DFT code's.", "check_against_measurements": "This method missed its check: for six elements, differences between mean shifts were 0.32 V off, where 0.25 was allowed and predicting no change gives 0.44. That supports a large change's direction, and not its size. The other quantities are unchecked. No measured shift was compared for Ba. No measured shift was compared for Yb.", "limits": "There is no silicon channel, gate metal or fixed charge, and the layer was put at the interface by hand. The potentials have no explicit long-range electrostatics. PET-MAD's energies favour large dipoles more than r²SCAN's do, so it probably exaggerates differences between layers. The slab's free faces can set its gap. The melt's height is fixed by an assumed volume for each oxide, which the added thickness mostly repeats.", "note": "This is one small glass. Its step scatters from glass to glass by 0.6 to 1.2 V, depending on the layer, so only the mean of many is a prediction. A state's shares are of its weight inside VASP's PAW spheres, and another division would give other shares.", "zero_of_the_shifts": "The blank only adds HfO₂ to HfO₂, which should shift nothing, yet its vacuum step lies 0.26 ± 0.05 V from that of the stack with no layer, for an unknown cause. So the zero of these shifts is unsure by about that much, and those from the blank were mostly more negative than the measured ones.", "threshold_shift_of_all_cells_V": {"mean": -1.179, "standard_error": 0.086, "cells": 127, "mean_from_the_stack_with_no_layer": -0.911}, "r2SCAN": {"vacuum_step_hafnia_less_silica_eV": 1.006, "slab_gap_eV": 3.955, "highest_filled_state_shares": {"Si": 0.0, "O": 0.92, "Hf": 0.08, "Ba": 0.0, "Yb": 0.0}, "lowest_empty_state_shares": {"Si": 0.37, "O": 0.54, "Hf": 0.0, "Ba": 0.06, "Yb": 0.02}, "threshold_shift_V": -1.402, "largest_force_left_eV_per_angstrom": 0.077, "dopants": {"Ba": {"effective_coordination_number": 5.2, "oxygen_bond_angstrom": 2.695, "share_of_its_oxygens_on_Si": 0.59, "share_of_its_oxygens_on_Hf": 0.52}, "Yb": {"effective_coordination_number": 5.53, "oxygen_bond_angstrom": 2.237, "share_of_its_oxygens_on_Si": 0.6, "share_of_its_oxygens_on_Hf": 0.4}}, "Si_O_Si_bridges": 42, "oxygens_on_one_Si": 14, "O_O_bonds": 0}, "structure_from_the_learned_potentials": {"cell_angstrom": [10.5, 10.5, 31.0], "elements": "Si O O Si Si Si Si O O Si Si O Si O O O O O O Si O O Si O O O O Si O Si O Si O O O O O O Si O O O Si O Si O Si Si O Si O Si Si O O Si O O O O O O O Si O Si O O O O O O O O O O Hf O O O O O O Hf Hf O Hf Hf Hf Hf O Hf O O Hf Hf Hf O O O O O O Hf Hf O O O O O O O Hf O O Hf O O O O O Hf O Hf O O O O O O O Hf O Hf O Hf Hf O O O Hf O Hf Hf O Ba O O O O Ba Ba Ba Yb Ba Ba O Yb O O O", "tags": "11100111110010101000110110011010100010101011100001110010100110110111010111121121121111111211121121112122112111212211122121112212122112112111221111111111111111111", "positions_angstrom": [[10.31, 10.41, 14.095], [6.735, 3.126, 11.002], [3.084, 0.048, 12.257], [3.596, 3.694, 6.863], [5.059, 10.08, 8.683], [4.9, 3.634, 16.218], [3.223, 5.324, 12.247], [10.237, 10.129, 12.449], [2.177, 1.97, 13.916], [0.983, 4.654, 19.506], [6.963, 6.134, 8.45], [6.933, 4.547, 8.741], [9.143, 10.265, 11.264], [4.485, 0.013, 5.473], [4.253, 2.225, 12.492], [4.47, 0.942, 7.987], [9.976, 1.453, 14.54], [0.477, 1.61, 8.13], [4.698, 9.013, 7.535], [1.615, 8.083, 7.322], [2.215, 4.204, 13.018], [10.334, 6.056, 9.617], [4.222, 6.594, 6.816], [9.043, 3.962, 10.195], [8.247, 8.931, 11.141], [10.227, 4.294, 7.472], [6.672, 10.283, 8.85], [2.707, 0.408, 13.862], [3.337, 4.835, 10.692], [5.058, 1.201, 6.47], [5.763, 0.729, 11.537], [3.952, 9.093, 6.072], [10.094, 10.397, 9.96], [4.401, 7.62, 5.535], [2.312, 8.982, 6.113], [0.42, 6.954, 7.25], [8.73, 6.886, 15.553], [8.428, 6.353, 7.748], [3.044, 3.577, 9.716], [5.656, 6.439, 7.558], [2.797, 6.825, 12.468], [4.059, 3.789, 8.411], [4.108, 1.008, 11.287], [3.316, 2.058, 10.25], [7.632, 3.431, 9.674], [4.502, 2.638, 6.019], [7.608, 0.792, 7.951], [0.862, 3.185, 7.947], [8.03, 2.126, 8.822], [7.44, 7.503, 11.166], [9.36, 9.343, 14.774], [9.656, 5.268, 10.922], [9.959, 5.845, 7.989], [2.048, 3.235, 6.847], [8.275, 1.074, 11.529], [10.395, 0.1, 8.384], [6.828, 7.164, 9.694], [1.39, 3.783, 9.374], [3.802, 5.15, 6.215], [4.196, 10.057, 10.077], [3.882, 3.222, 15.04], [8.996, 0.065, 7.522], [10.323, 4.793, 12.275], [6.897, 1.837, 12.006], [0.916, 9.347, 8.123], [3.477, 3.192, 13.495], [3.93, 10.48, 14.781], [6.402, 7.493, 12.358], [6.688, 1.162, 6.635], [4.484, 4.711, 13.083], [2.917, 7.122, 7.731], [8.49, 6.29, 11.453], [6.817, 3.584, 21.103], [3.525, 7.642, 21.91], [1.718, 8.653, 19.988], [6.859, 0.28, 25.527], [9.586, 5.468, 16.545], [9.487, 10.119, 17.721], [8.789, 6.056, 23.887], [1.484, 0.928, 21.264], [4.027, 0.04, 21.567], [10.053, 4.016, 23.146], [5.958, 2.471, 16.426], [5.791, 9.859, 20.703], [4.096, 3.336, 19.292], [5.487, 5.134, 15.938], [2.694, 0.027, 19.853], [6.069, 5.385, 20.856], [0.132, 2.371, 21.974], [5.386, 5.856, 24.397], [9.389, 7.506, 21.716], [5.834, 2.201, 22.33], [10.167, 4.45, 18.544], [3.699, 9.448, 24.355], [3.257, 7.215, 19.921], [10.46, 5.888, 22.577], [7.725, 7.634, 23.181], [9.536, 9.72, 20.524], [3.864, 1.397, 18.874], [0.875, 7.577, 16.877], [6.771, 4.858, 25.371], [0.671, 4.315, 21.08], [0.491, 7.557, 23.651], [5.619, 9.899, 24.337], [0.481, 8.775, 18.315], [6.931, 8.475, 21.559], [7.533, 2.723, 23.437], [6.344, 6.139, 22.667], [6.606, 1.13, 20.343], [7.283, 10.409, 15.93], [2.111, 2.519, 23.272], [4.105, 2.694, 21.278], [2.863, 0.591, 23.1], [6.184, 7.927, 24.507], [1.54, 6.16, 19.472], [8.177, 7.731, 19.983], [6.244, 6.975, 19.561], [6.504, 0.312, 22.72], [4.745, 4.143, 23.374], [1.705, 10.407, 18.085], [3.632, 6.588, 24.899], [3.054, 4.075, 22.423], [8.277, 2.177, 18.016], [8.38, 8.747, 16.457], [8.668, 9.314, 23.798], [10.012, 0.848, 23.242], [3.766, 3.807, 17.357], [9.024, 2.443, 25.476], [7.035, 2.139, 13.564], [1.96, 5.682, 22.864], [4.579, 1.334, 23.923], [8.481, 0.594, 19.337], [5.915, 4.331, 18.922], [8.301, 0.972, 24.358], [2.057, 3.486, 19.183], [10.285, 9.353, 22.53], [8.425, 4.099, 24.572], [9.303, 2.237, 20.477], [7.865, 5.127, 17.623], [7.174, 9.482, 19.118], [2.582, 7.715, 23.655], [1.578, 9.646, 23.403], [8.12, 3.852, 19.226], [5.974, 6.256, 17.617], [8.194, 5.637, 20.378], [5.046, 10.283, 17.14], [0.836, 4.641, 15.688], [3.97, 5.207, 20.642], [4.26, 9.131, 19.496], [1.397, 10.045, 14.318], [6.124, 9.618, 13.688], [1.574, 2.21, 16.898], [1.951, 8.576, 10.992], [7.896, 1.982, 15.712], [2.718, 6.385, 15.709], [7.038, 5.273, 13.731], [6.482, 7.912, 16.652], [0.209, 3.565, 13.953], [8.895, 3.991, 15.245], [9.139, 7.625, 18.256], [4.053, 6.722, 18.051]]}, "structure_after_r2SCAN": {"cell_angstrom": [10.5, 10.5, 31.0], "elements": "Si O O Si Si Si Si O O Si Si O Si O O O O O O Si O O Si O O O O Si O Si O Si O O O O O O Si O O O Si O Si O Si Si O Si O Si Si O O Si O O O O O O O Si O Si O O O O O O O O O O Hf O O O O O O Hf Hf O Hf Hf Hf Hf O Hf O O Hf Hf Hf O O O O O O Hf Hf O O O O O O O Hf O O Hf O O O O O Hf O Hf O O O O O O O Hf O Hf O Hf Hf O O O Hf O Hf Hf O Ba O O O O Ba Ba Ba Yb Ba Ba O Yb O O O", "tags": "11100111110010101000110110011010100010101011100001110010100110110111010111121121121111111211121121112122112111212211122121112212122112112111221111111111111111111", "positions_angstrom": [[10.442, 10.293, 14.059], [6.793, 3.11, 11.017], [3.183, 0.032, 12.256], [3.596, 3.694, 6.863], [5.059, 10.08, 8.683], [5.135, 3.494, 16.184], [3.348, 5.306, 12.26], [10.316, 10.065, 12.408], [2.313, 1.94, 13.916], [1.262, 4.528, 19.459], [6.963, 6.134, 8.45], [6.933, 4.547, 8.741], [9.188, 10.23, 11.262], [4.485, 0.013, 5.473], [4.349, 2.224, 12.425], [4.47, 0.942, 7.987], [10.098, 1.329, 14.502], [0.477, 1.61, 8.13], [4.698, 9.013, 7.535], [1.615, 8.083, 7.322], [2.348, 4.192, 13.054], [10.379, 6.044, 9.604], [4.222, 6.594, 6.816], [9.071, 3.971, 10.151], [8.287, 8.901, 11.132], [10.227, 4.294, 7.472], [6.672, 10.283, 8.85], [2.839, 0.371, 13.861], [3.38, 4.804, 10.702], [5.058, 1.201, 6.47], [5.822, 0.696, 11.486], [3.952, 9.093, 6.072], [10.112, 10.393, 9.949], [4.401, 7.62, 5.535], [2.312, 8.982, 6.113], [0.42, 6.954, 7.25], [9.047, 6.721, 15.566], [8.428, 6.353, 7.748], [3.051, 3.559, 9.727], [5.656, 6.439, 7.558], [2.95, 6.814, 12.478], [4.059, 3.789, 8.411], [4.164, 0.99, 11.264], [3.319, 2.032, 10.24], [7.648, 3.436, 9.672], [4.502, 2.638, 6.019], [7.608, 0.792, 7.951], [0.862, 3.185, 7.947], [8.03, 2.126, 8.822], [7.501, 7.462, 11.186], [9.544, 9.172, 14.716], [9.73, 5.231, 10.916], [9.959, 5.845, 7.989], [2.048, 3.235, 6.847], [8.324, 1.037, 11.523], [10.395, 0.1, 8.384], [6.851, 7.127, 9.724], [1.39, 3.783, 9.374], [3.802, 5.15, 6.215], [4.203, 10.047, 10.067], [4.11, 3.115, 15.001], [8.996, 0.065, 7.522], [10.406, 4.69, 12.242], [6.941, 1.801, 12.003], [0.916, 9.347, 8.123], [3.627, 3.173, 13.485], [4.063, 10.454, 14.786], [6.492, 7.442, 12.403], [6.688, 1.162, 6.635], [4.621, 4.669, 13.063], [2.917, 7.122, 7.731], [8.587, 6.274, 11.456], [7.165, 3.446, 21.069], [3.878, 7.489, 21.857], [2.05, 8.528, 19.985], [7.202, 0.121, 25.467], [9.757, 5.217, 16.528], [9.728, 9.991, 17.671], [9.132, 5.897, 23.827], [1.831, 0.791, 21.241], [4.378, -0.093, 21.518], [10.396, 3.857, 23.086], [6.161, 2.305, 16.402], [6.127, 9.696, 20.664], [4.372, 3.199, 19.259], [5.763, 4.981, 15.922], [3.023, -0.106, 19.844], [6.357, 5.23, 20.826], [0.474, 2.22, 21.939], [5.73, 5.697, 24.336], [9.726, 7.336, 21.658], [6.176, 2.039, 22.279], [10.44, 4.31, 18.506], [4.043, 9.289, 24.295], [3.555, 7.083, 19.877], [10.797, 5.73, 22.538], [8.069, 7.475, 23.121], [9.871, 9.554, 20.448], [4.153, 1.266, 18.826], [1.332, 7.712, 16.874], [7.115, 4.699, 25.31], [0.93, 4.193, 21.023], [0.835, 7.398, 23.591], [5.962, 9.74, 24.276], [0.761, 8.721, 18.354], [7.278, 8.32, 21.509], [7.876, 2.564, 23.377], [6.693, 5.986, 22.613], [6.93, 0.975, 20.31], [7.524, 10.258, 15.911], [2.454, 2.36, 23.212], [4.458, 2.561, 21.227], [3.207, 0.432, 23.039], [6.528, 7.768, 24.447], [1.845, 6.026, 19.4], [8.488, 7.563, 19.936], [6.545, 6.812, 19.534], [6.848, 0.153, 22.659], [5.088, 3.984, 23.313], [1.913, 10.384, 18.175], [3.976, 6.429, 24.839], [3.401, 3.923, 22.388], [8.529, 2.032, 17.989], [8.65, 8.589, 16.447], [9.011, 9.155, 23.738], [10.355, 0.689, 23.182], [4.019, 3.692, 17.332], [9.367, 2.284, 25.416], [7.106, 2.056, 13.566], [2.303, 5.523, 22.804], [4.923, 1.175, 23.863], [8.787, 0.441, 19.3], [6.181, 4.172, 18.929], [8.644, 0.813, 24.297], [2.344, 3.358, 19.164], [10.634, 9.187, 22.488], [8.769, 3.94, 24.512], [9.639, 2.064, 20.42], [8.097, 4.945, 17.629], [7.484, 9.32, 19.09], [2.926, 7.556, 23.594], [1.921, 9.487, 23.343], [8.398, 3.672, 19.259], [6.26, 6.088, 17.614], [8.473, 5.49, 20.314], [5.295, 10.098, 17.13], [1.018, 4.465, 15.696], [4.261, 5.064, 20.606], [4.573, 8.988, 19.458], [1.536, 9.976, 14.247], [6.284, 9.606, 13.691], [1.888, 2.076, 16.909], [1.994, 8.562, 11.081], [8.108, 1.832, 15.755], [2.934, 6.199, 15.807], [7.241, 5.19, 13.732], [6.778, 7.733, 16.638], [0.378, 3.443, 13.935], [9.06, 3.83, 15.197], [9.468, 7.485, 18.217], [4.355, 6.568, 18.034]]}, "run_times": ["melt and quench of 2 cells with the learned potential PET-MAD, 64 runs (161 atoms): 2,278 to 5,481 s each on 4 vCPUs (AMD EPYC, Intel Xeon).", "r²SCAN relaxation in VASP, 127 runs (161 atoms): 1,347 to 9,140 s each on 16 vCPUs (AMD EPYC, Intel Xeon).", "HSE06 single point in VASP, 4 runs (161 atoms): 1,898 to 2,344 s each on 16 vCPUs (AMD EPYC)."]}